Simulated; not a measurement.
{"formula": "Os2B3", "space_group": "P6_3/mmc", "property": "Seebeck coefficient against doping and temperature", "of": {"carriers": "holes"}, "method": {"name": "Boltzmann equation at a constant relaxation time, on HSE06's bands with spin–orbit coupling, as our own script fitted them to its levels and r²SCAN's", "program": "The DFT code and BoltzTraP2 26.3.1", "known_error": "In our tests on five undoped semimetals at 300 K, it had the wrong sign in two, and missed the measured coefficients by 8 to 79 μV/K, while it gave another, Fe₂VAl, a false gap of about 1 eV. In later tests with the DFT code on ScAs and WSi₂, whose bands overlap by over 1 eV, it had the right signs, and missed their small coefficients by up to 7 μV/K. Our only test on a doped crystal whose bands overlap by over 0.1 eV in r²SCAN was Cu₃SbSe₄, which is really a semiconductor, and there it missed measured coefficients by up to 370 μV/K."}, "notes": ["Each mass is that of one parabolic band with as many holes and the same conductivity or Seebeck coefficient. Those are of the holes alone, and count the undoped crystal's own among them.", "The values without an axis are for grains of all orientations side by side.", "While one sign of carrier conducts, the coefficient depends on how the relaxation time changes with energy, and not on its length. The second set of values has scattering in proportion to the density of states, which in doped crystals missed measurements by more, nearly always falling short, and sometimes had the wrong sign. Among undoped semimetals it had the measured sign in CoSi, NbP, NbAs, TaAs and ScAs, but on r²SCAN's bands not in Fe₂VAl.", "Doping only moves the Fermi level in the static crystal's bands, which is crude at 10²¹ per cm³. Phonon drag and polarons are left out, and whether the crystal can be so doped or so heated isn't calculated."], "caution": "Some of these results are doubtful; see the notes after them.", "structure": {"cell": {"a": 2.928, "c": 12.87}, "sites": [["Os", "4f", "1/3", "2/3", 0.6399], ["B", "2c", "1/3", "2/3", 0.25], ["B", "4f", "1/3", "2/3", 0.031]], "relaxed_in": "r²SCAN", "starting_structure": "a calculated one from the Materials Project"}, "values": {"seebeck_coefficient_microvolt_per_K": null}, "ground_state": {"method": "r²SCAN", "program": "dft", "energy_above_hull_meV_per_atom": 0, "magnetic_order": "none"}, "notes_on_the_results": {"notes": ["The interpolation misses further points by about 16 meV, which is more than our check allows. So the figures are only a guide, and aren't counted as this crystal's values.", "The bands are r²SCAN's, corrected by a fit to HSE06's own levels at 58 k-points. Near the edges the fit misses a point that is left out of it by about 20 meV, on average.", "The bands have an overlap of 3.20 eV, against an overlap of 2.69 eV in r²SCAN with spin–orbit coupling. A narrow gap or an overlap can change much with the method, and these results with it. HSE06 was made self-consistent on a thin k-mesh, which can widen a narrow gap by about 0.05 eV.", "Within 0.3 eV of their top, the valence bands have maxima at a point near k = (0.44, 0.12, 0.5) (6 valleys). Here k is in the reciprocal axes of the conventional cell. Near the valence band's top the fit misses one of HSE06's own levels by 41 meV, so a valley there may be only the fit's, and the holes' masses and coefficients may be well off. Valleys with a barrier of under 15 meV between them count as one.", "BoltzTraP2 interpolated the bands from 786 k-points that symmetry leaves distinct, and misses further points in and around the overlap by about 16 meV.", "If the real crystal has a gap, even HSE06 may leave it too narrow or closed, since the structure was relaxed without one, which can move the bonds that set it.", "The undoped crystal's own electrons and holes change the coefficient by 10 μV/K or more up to 10²¹ per cm³ at 300 K, up to 10²¹ at 600 K and up to 10²¹ at 900 K, and the second set's often at heavier doping and lower temperature too. Those values hang on the overlap, and on giving electrons and holes the same relaxation time.", "The undoped values hang on the overlap, and the coefficient above all on the assumption that electrons and holes have the same relaxation time.", "The highest power factor is sought among the dopings of 10¹⁷ to 10²¹ per cm³ that give the coefficient the carriers' own sign, and leave the Fermi level within 0.5 eV of the overlap. At 600 and 900 K it is still rising at one of those limits. At 300, 600 and 900 K its coefficient is under 100 μV/K in size, so the carriers' own conduction of heat would leave a poor thermoelectric."]}, "run_times": {"this_property": ["r²SCAN+SOC single point with band energies, 10 runs (10 atoms, 784 k-points): from 7 s (bands at 16 k-points) to 21 s (bands at 126 k-points) on 16 vCPUs (AMD EPYC), summing to 2.5 min.", "Gaussian-process model of a hybrid's correction to the bands, 4 runs: 2 s each on 4 vCPUs (Intel Xeon), summing to 8 s.", "HSE06+SOC single point with band energies, 3 runs (10 atoms, 72 k-points, light settings): from 42 s to 58 s (both of those: bands at 13 k-points) on 16 vCPUs (AMD EPYC), summing to 2.5 min.", "BoltzTraP2, band interpolation and Boltzmann transport (10 atoms, 13 bands, 786 irreducible k-points): 65 s on 4 vCPUs (Intel Xeon).", "BoltzTraP2, band interpolation and search for valleys (10 atoms, 13 bands, 786 irreducible k-points): 44 s on 4 vCPUs (Intel Xeon).", "Together these used 88 vCPU-minutes."]}}